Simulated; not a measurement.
{"formula": "ZrMn5Ga7", "space_group": "Imm2", "property": "electric field gradients and quadrupole couplings", "method": {"name": "r²SCAN", "program": "dft", "known_error": "In our tests on 74 crystals, none a known magnet or with a U, 83 quadrupole couplings lay typically 10% from the measured ones, but small ones can be far off, and in four salts with nearly degenerate d orbitals Fe's Mössbauer splittings were mostly 1.6 to 3 times too large."}, "notes": ["The gradients are for atoms at rest. Vzz is the tensor's principal value of largest size. A coupling is the size of eQVzz/h, for the isotope's tabulated quadrupole moment Q (Stone, IAEA, INDC(NDS)-0833, 2021). A site's number counts its element's sites in the structure's order.", "The gradients are those of the magnetic state, whose order, uneven filling of the orbitals or slight distortion can give a site a gradient or an asymmetry that the structure's symmetry forbids. Where it makes a site's atoms differ, the largest is given. An NQR line leaves out the hyperfine field of that order, which would split it.", "The remaining notes are on the crystal's structure and ground state.", "r²SCAN can give a metal moments that are too large, or that the real one lacks, and can choose the wrong order.", "r²SCAN's large moments on Mn made several metals' volumes over 5% too large in our tests."], "caution": "Some of these results are doubtful; see the notes after them.", "structure": {"cell": {"a": 5.234, "b": 8.641, "c": 8.635}, "sites": [["Zr", "2a", 0, 0, 0], ["Mn", "2b", 0, 0.5, 0.2644], ["Mn", "8e", 0.2439, 0.2513, 0.7583], ["Ga", "2a", 0, 0, 0.3442], ["Ga", "2a", 0, 0, 0.6666], ["Ga", "2b", 0, 0.5, 0.7468], ["Ga", "4d", 0, 0.3184, 0.4983], ["Ga", "4d", 0, 0.3373, 0.0201]], "relaxed_in": "r²SCAN", "starting_structure": "a calculated one from the Alexandria database"}, "values": {"sites": {"Zr": {"Vzz_1e21_V_per_m2": 2.17, "asymmetry": 0.05, "isotope": "91Zr", "quadrupole_coupling_size_MHz": 9.25, "highest_NQR_line_MHz": 2.77}, "Mn1": {"Vzz_1e21_V_per_m2": -5.14, "asymmetry": 0.15, "isotope": "55Mn", "quadrupole_coupling_size_MHz": 41.0, "highest_NQR_line_MHz": 12.2}, "Mn2": {"Vzz_1e21_V_per_m2": -4.08, "asymmetry": 0.36, "isotope": "55Mn", "quadrupole_coupling_size_MHz": 32.6, "highest_NQR_line_MHz": 9.53}, "Ga1": {"Vzz_1e21_V_per_m2": -7.15, "asymmetry": 0.72, "Vzz_axis": "along b", "isotope": "69Ga", "quadrupole_coupling_size_MHz": 29.6, "highest_NQR_line_MHz": 16.0}, "Ga2": {"Vzz_1e21_V_per_m2": 2.2, "asymmetry": 0.02, "Vzz_axis": "along c (along its bonds to Ga and Zr)", "isotope": "69Ga", "quadrupole_coupling_size_MHz": 9.1, "highest_NQR_line_MHz": 4.55}, "Ga3": {"Vzz_1e21_V_per_m2": 8.04, "asymmetry": 0.96, "Vzz_axis": "along c", "isotope": "69Ga", "quadrupole_coupling_size_MHz": 33.3, "highest_NQR_line_MHz": 19.0}, "Ga4": {"Vzz_1e21_V_per_m2": 9.65, "asymmetry": 0.84, "Vzz_axis": "at 68° to its shortest bond (to Mn)", "isotope": "69Ga", "quadrupole_coupling_size_MHz": 39.9, "highest_NQR_line_MHz": 22.2}, "Ga5": {"Vzz_1e21_V_per_m2": -10.5, "asymmetry": 0.61, "Vzz_axis": "at 14° to its shortest bond (to Mn)", "isotope": "69Ga", "quadrupole_coupling_size_MHz": 43.5, "highest_NQR_line_MHz": 23.1}}}, "ground_state": {"method": "r²SCAN", "program": "dft", "energy_above_hull_meV_per_atom": 87, "magnetic_order": "antiferromagnetic"}, "notes_on_the_results": {"notes": ["By Löwdin's projections, Ga3's p orbital along the axis of Vzz holds 0.70 electrons, and the two across it 0.89 each on average; Ga4's p orbital along the axis of Vzz holds 0.66 electrons, and the two across it 0.89 each on average; Ga5's p orbital along the axis of Vzz holds 0.95 electrons, and the two across it 0.69 each on average. These counts move charge from anions to cations, so they compare only between sites with like neighbours, and to about 0.03 electron. In our tests such counts followed large changes of a gradient, but not always those of about 10%.", "At Zr, Mn1 and Mn2, a coarser mesh of k-points may change the gradient by up to a quarter, or by 0.04 × 10²¹ V/m² where it is small.", "Where the asymmetry is near 1, Vzz's sign and axis say little.", "The remaining notes are on the crystal's structure and ground state.", "A non-collinear magnetic order, of which none was calculated, is likely to be lower.", "In its magnetic order, a distortion strains the crystal by up to 0.8% and shifts atoms by up to 0.05 Å, which is averaged out in the structure that is given."]}, "run_times": {"this_property": ["r²SCAN single point with electric field gradients, 2 runs (26 atoms, spin-polarised): 2.9 min (128 k-points) and 4.9 min (240 k-points) on 16 vCPUs.", "r²SCAN single point (26 atoms, 288 k-points, spin-polarised): 7.6 min on 16 vCPUs (AMD EPYC).", "Together these used 4.1 vCPU-hours."]}}